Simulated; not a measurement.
{"formula": "K3Cu2CrCl9", "space_group": "C2/m", "property": "Bader charges", "method": {"name": "r²SCAN+U (U = 3 eV on Cu and 1 eV on Cr), with Bader's analysis of the density", "program": "our DFT code", "known_error": "In our tests on over 100 crystals, our DFT code's and VASP's mean charges of an element differed by 0.01 e in the median, and by about 0.3 e at most, in perchlorates, where our DFT code's match a calculation with all the electrons."}, "notes": ["Sites are numbered by element in the order of the structure's list, and are given only where an element's atoms differ by 0.05 e or more.", "A Bader charge is not an oxidation state: in a salt it's usually smaller, and in an alloy it also counts how the atoms share the space.", "Our own script averages the atoms' charges, and gives any maximum of the density on a bond between two like atoms of a non-metal or metalloid to those atoms.", "Electrons between the atoms, as in an electride, count as an atom's unless the density has a maximum there.", "The remaining notes are on the crystal's structure and ground state.", "r²SCAN+U can choose the wrong magnetic order, or give one to a crystal that really has none."], "caution": "The crystal's structure or ground state is in some doubt; see the notes after the results.", "structure": {"cell": {"a": 11.631, "b": 7.273, "c": 8.563, "beta": 97.77}, "sites": [["K", "2a", 0, 0, 0], ["K", "4i", 0.3324, 0, 0.329], ["Cu", "4i", 0.32, 0, 0.8633], ["Cr", "2c", 0, 0, 0.5], ["Cl", "2b", 0, 0.5, 0], ["Cl", "4e", 0.25, 0.25, 0], ["Cl", "4i", 0.1968, 0, 0.6303], ["Cl", "8j", 0.0533, 0.2278, 0.3295]], "relaxed_in": "r²SCAN+U (U = 3 eV on Cu and 1 eV on Cr)", "starting_structure": "a calculated one from the Alexandria database"}, "values": {"mean_charges_e": {"K": 0.89, "Cu": 0.86, "Cr": 1.66, "Cl": -0.67}, "charges_of_unlike_sites_e": {"Cl1": -0.6, "Cl2": -0.68, "Cl3": -0.65, "Cl4": -0.7}, "mean_basin_volumes_Å3": {"K": 21.8, "Cu": 12.2, "Cr": 9.2, "Cl": 28.9}}, "ground_state": {"method": "r²SCAN+U", "program": "our DFT code", "energy_above_hull_meV_per_atom": 33, "magnetic_order": "ferromagnetic", "kind_of_order_is_decided_in_this_method": false}, "notes_on_the_results": {"notes": ["The remaining notes are on the crystal's structure and ground state.", "The crystal's relaxation began in space group P-3m1 with 15 atoms in the primitive cell, and didn't keep that symmetry.", "The magnetic order is undecided, since the lowest states are too close to rank with confidence.", "The gap depends on the order: in r²SCAN+U and on the same k-points, another state, with opposed spins and no net moment, has a gap of 0.28 eV.", "The crystal comes out as a metal with its U, which suits insulators: a U favours moments, and an order of charges or orbitals that would open a gap can be missed."]}, "run_times": {"this_property": ["Our DFT code, r²SCAN+U single point with Bader charges (60 atoms, 72 k-points, spin-polarised): 6.2 min on 32 vCPUs (Intel Xeon)."]}}